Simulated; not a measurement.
{"formula": "Y2ZrO5", "space_group": "Pnma", "property": "electronic permittivity and Born charges", "method": {"name": "HSE06 perturbation theory, with the ions held, on the structure from r²SCAN", "program": "dft", "known_error": "In our tests of HSE06 on 19 crystals without moments, the electronic permittivity was typically 2% from the measured one, and at worst 35% too low."}, "notes": ["The indices and the reflectance, at normal incidence, hold well below the gap and above the vibrations, and the polarisability is by Clausius and Mossotti's relation. A single permittivity is a mean over directions, and the single index and the reflectance follow from the mean electronic permittivity. The principal indices are listed lowest first, and the birefringence is their spread.", "Tensors have x along a and y in the plane of a and b, and a Born tensor is that of the atom at its site's listed position, with a row for each direction of the field. An element's sites are numbered in the structure's order.", "The structure's stability wasn't tested in HSE06.", "The remaining notes are on the crystal's structure and ground state.", "The gap in r²SCAN is typically 20 to 30% too narrow, by our tests."], "values": {"electronic_permittivity": 4.38, "refractive_index": 2.09, "principal_refractive_indices": [2.063, 2.094, 2.119], "birefringence": 0.056, "reflectance_below_the_gap": 0.125, "electronic_polarisability_Å3_per_formula_unit": 11.9, "electronic_permittivity_tensor": [[4.38, 0, 0], [0, 4.49, 0], [0, 0, 4.26]], "born_charges_e": [{"site": "Y", "mean": 3.82, "tensor": [[3.87, 0.07, 0.1], [-0.08, 3.78, -0.23], [0.09, -0.23, 3.79]]}, {"site": "Zr", "mean": 4.98, "tensor": [[4.9, 0, -0.06], [0, 5.62, 0], [-0.2, 0, 4.42]]}, {"site": "O1", "mean": -2.46, "tensor": [[-2.61, 0, -0.04], [0, -2.49, 0], [-0.04, 0, -2.29]]}, {"site": "O2", "mean": -2.49, "tensor": [[-2.42, 0, 0.24], [0, -2.46, 0], [0.29, 0, -2.6]]}, {"site": "O3", "mean": -2.56, "tensor": [[-2.76, 0, 0.05], [0, -2.53, 0], [-0.13, 0, -2.38]]}, {"site": "O4", "mean": -2.55, "tensor": [[-2.42, -0.01, -0.43], [-0.07, -2.85, 0.3], [-0.37, 0.22, -2.37]]}]}, "structure": {"cell": {"a": 9.63, "b": 6.559, "c": 5.972}, "sites": [["Y", "8d", 0.1747, 0.0015, 0.0176], ["Zr", "4c", 0.0055, 0.25, 0.5611], ["O", "4c", 0.004, 0.25, 0.9421], ["O", "4c", 0.1843, 0.25, 0.3331], ["O", "4c", 0.2926, 0.25, 0.8117], ["O", "8d", 0.0949, 0.5283, 0.6538]], "relaxed_in": "r²SCAN", "starting_structure": "a calculated one from the Alexandria database"}, "ground_state": {"method": "r²SCAN", "program": "dft", "energy_above_hull_meV_per_atom": 30, "magnetic_order": "none"}, "run_times": {"this_property": ["HSE06 single point (32 atoms, 8 k-points): 24 s on 16 vCPUs (AMD EPYC).", "HSE06 DFPT permittivity and Born charges with their ground state (32 atoms, 8 k-points): 6.8 min on 16 vCPUs (AMD EPYC).", "Together these used 1.9 vCPU-hours."]}}